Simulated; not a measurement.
{"formula": "RuPO4", "space_group": "Cmcm", "property": "relaxed structure and formation energy", "method": {"name": "r²SCAN", "program": "dft", "known_error": "On oxides and halides in our tests, it missed measured formation enthalpies by 0.07 eV per atom and volumes by 1% on average. Its competing phases and elements may have used one too. Put on one zero, their energies agreed within 0.13 meV per atom in nine of ten, but about one magnetic run in fifty ended in another state."}, "notes": ["The hull is built from a list of measured and predicted phases of these elements, in the same method. Most of those were relaxed by a learned potential and then loosely by DFT, which in a few left the potential's cell as it was.", "In our tests the cohesive energies of 22 transition metals missed by 0.4 eV per atom on average, and a compound carries its elements' errors in proportion.", "A label such as O1 counts that element's sites, in the structure's order.", "The formation energy is relative to hcp Ru, black P (measured enthalpies usually start from red P or else from white P, which lies higher) and O₂ molecules.", "The calculation leaves out spin–orbit coupling, which is strong on Ru, and can change or remove the moments, and with them the order and any gap.", "r²SCAN can choose the wrong magnetic order, or give one to a crystal that really has none."], "caution": "Some of these results are doubtful; see the notes after them.", "structure": {"cell": {"a": 5.21, "b": 7.843, "c": 6.415}, "sites": [["Ru", "4a", 0, 0, 0], ["P", "4c", 0, 0.3515, 0.25], ["O", "8f", 0, 0.2519, 0.0478], ["O", "8g", 0.2462, 0.4685, 0.25]], "relaxed_in": "r²SCAN", "before_relaxation": {"source": "a calculated one from the Alexandria database", "space_group": "Cmcm", "cell": {"a": 5.217, "b": 8.014, "c": 6.483}, "sites": [["Ru", "4a", 0, 0, 0], ["P", "4c", 0, 0.3475, 0.25], ["O", "8f", 0, 0.25, 0.0486], ["O", "8g", 0.2479, 0.4648, 0.25]]}}, "values": {"formation_energy_eV_per_atom": -1.726, "energy_above_hull_meV_per_atom": 35, "cohesive_energy_eV_per_atom": 5.23, "band_gap_eV": 0.63, "gap_is_direct": false, "least_direct_gap_eV": 0.71, "density_g_per_cm3": 4.97, "volume_Å3_per_atom": 10.92, "magnetic_order": "antiferromagnetic", "kind_of_order_is_decided_in_this_method": true, "net_moment_μB_per_formula_unit": 0.0, "dimensions_of_bonding": 3, "is_polar": false, "nearest_neighbours_Å": {"P–O": 1.51, "Ru–O": 2.0}, "neighbours": {"Ru": "6 O (2 at 2.00 and 4 at 2.09 Å) [RuO₆ octahedron, angles 78 to 102°]", "P": "4 O (2 at 1.51 and 2 at 1.58 Å)", "O1": "1 P at 1.51 Å and 1 Ru at 2.00 Å (P–O–Ru 130°)", "O2": "1 P at 1.58 Å and 2 Ru at 2.09 Å"}, "shortest_distances_of_other_pairs_Å": {"Ru–Ru": 3.21}, "lowest_mixture_of_other_formulas": [{"formula": "RuP2O7", "space_group": "P-1", "share_of_atoms": 0.833, "formation_energy_eV_per_atom": -1.935, "structure_is_from": "OQMD"}, {"formula": "RuO2", "space_group": "P4_2/mnm", "share_of_atoms": 0.125, "formation_energy_eV_per_atom": -1.193, "structure_is_from": "the Materials Project"}, {"formula": "Ru", "share_of_atoms": 0.042}], "energy_above_that_mixture_meV_per_atom": 35}, "notes_on_the_results": {"notes": ["DFT reaches this structure both by itself and after a learned potential has taken the relaxation's first steps. No distortion of lower symmetry was looked for, except any that an order of spins or orbitals brings, so the crystal may be unstable against one.", "Through its 6 O, Ru shares edges with 2 Ru, and corners with 6 P. Through its 4 O, P shares corners with 6 Ru.", "Another structure of this formula, one built by analogy with a form of FePO₄, in space group P-1, lies 30 meV per atom above the crystal.", "The band gap is indirect, from a point near k = (0.35, 0, 0) to a point near k = (0, 0.66, 0.4). The least direct gap lies at a point near k = (0.4, 0, 0). Here k is in the reciprocal axes of the conventional cell.", "Without a U, the gap in r²SCAN of a compound with moments on an open d shell can be several times too narrow."]}, "run_times": {"relaxation_and_ground_state": ["The learned potential PET-MAD, first guess at the structure, which DFT may not use (12 atoms): 16 s on 4 vCPUs (AMD EPYC).", "r²SCAN single point, 6 runs (12 atoms): from 9 s (245 k-points, light settings) to 17 s (240 k-points, spin-polarised, light settings) on 4 vCPUs (AMD EPYC), summing to 77 s.", "r²SCAN single point, 10 runs (spin-polarised): from 7 s (12 atoms, 245 k-points, light settings) to 16 s (24 atoms, 128 k-points, light settings) on 16 vCPUs (AMD EPYC), summing to 1.9 min.", "r²SCAN relaxation, 4 runs (12 atoms, spin-polarised): from 12 s (128 k-points, 6 steps) to 17 s (320 k-points, 5 steps) on 16 vCPUs (AMD EPYC), summing to 60 s.", "r²SCAN single point with band energies, 2 runs (12 atoms, 320 k-points, spin-polarised): 14 s (bands at 40 k-points) and 18 s (bands at 267 k-points) on 16 vCPUs (AMD EPYC).", "Together these used 61 vCPU-minutes."]}}